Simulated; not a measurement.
{"formula": "BaY2PdSe4", "space_group": "Cmcm", "property": "phonon spectrum", "method": {"name": "harmonic phonons by finite displacements in r²SCAN+rVV10", "program": "Our DFT code for the forces and phonopy 4.13 for the interpolation, with our own scripts for the force constants and sums", "known_error": "In our tests of r²SCAN, 11 of 136 crystals with a measured structure had an imaginary mode, and in 7 crystals whose lowest mode was at 20i to 73i cm⁻¹, VASP's lay within 9 cm⁻¹ of it."}, "notes": ["The force constants are from frozen waves at 6 distinct wavevectors, on a superlattice that is at least 8 Å across.", "The LO–TO splitting is from Born charges and ε∞ found by perturbation theory in our DFT code with r²SCAN.", "The optical frequencies at Γ are without the shift of the longitudinal modes.", "The zone's boundary is listed only where a wave doubles the cell.", "The dispersion's lines are in the reciprocal axes of the conventional cell, and run from Γ up to the wave that doubles the primitive cell. A point with * is interpolated, which is least sure for the lowest branches, and can make a real mode imaginary. At ζ = 0 the longitudinal modes have their shift for that direction. On a superlattice under 10 Å across, a low mode with * can be off by half or more, as one was in our test of HfVGe. A mode with * that lies below the lowest calculated one may be the interpolation's own error.", "A negative frequency is an imaginary one.", "Wavevectors q are in the reciprocal axes of the conventional cell. After ≡ comes the shortest equivalent one."], "caution": "Some of these results are doubtful; see the notes after them.", "structure": {"cell": {"a": 4.157, "b": 13.868, "c": 14.262}, "sites": [["Ba", "4c", 0, 0.1182, 0.25], ["Y", "8f", 0, 0.367, 0.0718], ["Pd", "4c", 0, 0.8439, 0.25], ["Se", "4a", 0, 0, 0], ["Se", "4c", 0, 0.4508, 0.25], ["Se", "8f", 0, 0.2706, 0.6082]], "relaxed_in": "r²SCAN+rVV10", "starting_structure": "a calculated one from the Alexandria database"}, "values": {"has_imaginary_modes": true, "most_imaginary_frequency_cm-1": -10, "most_imaginary_at": "q = (1, 0, 0) ≡ (0, 1, 0)", "highest_frequency_cm-1": 235, "optical_frequencies_at_gamma_cm-1": [7, 21, 26, 48, 55, 60, 61, 68, 73, 73, 81, 82, 87, 93, 94, 94, 94, 100, 103, 128, 129, 130, 133, 138, 143, 146, 147, 150, 150, 151, 159, 162, 169, 184, 185, 185, 186, 188, 189, 190, 191, 194, 201, 206, 225], "highest_longitudinal_frequency_at_gamma_cm-1": 235, "frequencies_at_zone_boundary_cm-1": {"q = (1, 0, 0) ≡ (0, 1, 0)": [-10, -3, 33, 36, 52, 54, 58, 59, 63, 64, 65, 65, 65, 70, 82, 82, 87, 87, 90, 93, 108, 110, 114, 120, 126, 127, 141, 143, 146, 148, 150, 152, 160, 165, 170, 174, 174, 185, 185, 186, 186, 190, 197, 201, 204, 211, 211, 219], "q = (1, 0, 1/2) ≡ (0, 1, 1/2)": [-7, -7, 30, 30, 48, 48, 62, 62, 63, 63, 68, 68, 74, 74, 76, 76, 91, 91, 91, 91, 109, 109, 116, 116, 127, 127, 142, 142, 144, 144, 149, 149, 166, 166, 168, 168, 183, 183, 186, 186, 190, 190, 195, 195, 211, 211, 214, 214], "q = (0, 0, 1/2)": [19, 19, 20, 20, 32, 32, 46, 46, 55, 55, 72, 72, 73, 73, 84, 84, 98, 98, 98, 98, 101, 101, 128, 128, 131, 131, 142, 142, 144, 144, 150, 150, 156, 156, 168, 168, 184, 184, 185, 185, 190, 190, 194, 194, 201, 201, 230, 230], "q = (1/2, 1/2, 0)": [43, 53, 56, 59, 59, 60, 66, 66, 66, 73, 86, 89, 91, 91, 94, 95, 96, 96, 104, 105, 111, 124, 128, 131, 133, 139, 143, 149, 150, 151, 154, 157, 159, 159, 163, 168, 173, 184, 186, 187, 191, 191, 192, 194, 198, 198, 204, 204], "q = (1/2, 1/2, 1/2)": [49, 49, 55, 55, 60, 60, 65, 65, 72, 72, 83, 83, 92, 92, 96, 96, 97, 97, 105, 105, 117, 117, 130, 130, 137, 137, 144, 144, 150, 150, 157, 157, 158, 158, 165, 165, 177, 177, 190, 190, 192, 192, 194, 194, 197, 197, 204, 204]}, "dispersion_cm-1": {"(ζ, 0, 0)": {"ζ = 0": [0, 0, 0, 7, 21, 32, 48, 55, 60, 61, 68, 73, 73, 81, 81, 87, 93, 94, 94, 94, 100, 103, 128, 130, 131, 133, 138, 143, 147, 150, 150, 151, 159, 162, 169, 183, 184, 185, 186, 188, 189, 190, 191, 193, 201, 206, 212, 225], "ζ = 1/2*": [44, 54, 54, 59, 59, 61, 64, 66, 67, 74, 85, 90, 91, 92, 94, 94, 96, 98, 98, 110, 110, 120, 125, 132, 139, 139, 140, 149, 152, 152, 154, 157, 158, 159, 164, 169, 172, 182, 184, 188, 191, 191, 192, 196, 198, 198, 204, 204], "ζ = 1": [-10, -3, 33, 36, 52, 54, 58, 59, 63, 64, 65, 65, 65, 70, 82, 82, 87, 87, 90, 93, 108, 110, 114, 120, 126, 127, 141, 143, 146, 148, 150, 152, 160, 165, 170, 174, 174, 185, 185, 186, 186, 190, 197, 201, 204, 211, 211, 219]}, "(0, ζ, 0)": {"ζ = 0": [0, 0, 0, 7, 21, 26, 48, 55, 60, 61, 69, 73, 73, 81, 83, 87, 93, 94, 94, 94, 100, 108, 128, 129, 130, 133, 140, 143, 146, 147, 150, 150, 151, 159, 162, 184, 185, 185, 186, 188, 189, 190, 191, 193, 201, 206, 215, 227], "ζ = 5/12*": [-11, 16, 21, 28, 39, 39, 48, 52, 55, 62, 66, 66, 74, 79, 85, 89, 92, 92, 93, 97, 100, 101, 126, 127, 128, 130, 143, 143, 146, 148, 151, 152, 154, 161, 162, 179, 182, 185, 185, 185, 186, 190, 195, 200, 205, 207, 212, 224], "ζ = 1/2*": [-10, 13, 24, 32, 43, 44, 48, 51, 54, 61, 65, 67, 73, 78, 84, 87, 91, 92, 92, 96, 101, 103, 125, 127, 128, 128, 143, 143, 146, 148, 151, 153, 155, 163, 163, 177, 180, 185, 185, 185, 186, 190, 195, 201, 206, 208, 211, 223], "ζ = 1": [-10, -3, 33, 36, 52, 54, 58, 59, 63, 64, 65, 65, 65, 70, 82, 82, 87, 87, 90, 93, 108, 110, 114, 120, 126, 127, 141, 143, 146, 148, 150, 152, 160, 165, 170, 174, 174, 185, 185, 186, 186, 190, 197, 201, 204, 211, 211, 219]}, "(0, 0, ζ)": {"ζ = 0": [0, 0, 0, 21, 22, 26, 48, 55, 60, 61, 68, 73, 74, 81, 81, 93, 94, 94, 94, 96, 100, 103, 128, 129, 130, 133, 138, 143, 146, 147, 150, 151, 151, 159, 166, 169, 184, 185, 185, 186, 188, 190, 191, 193, 201, 206, 225, 235], "ζ = 1/4*": [12, 12, 21, 22, 24, 27, 42, 54, 58, 64, 66, 72, 73, 79, 80, 88, 95, 97, 97, 98, 100, 102, 128, 129, 130, 132, 139, 143, 145, 146, 148, 151, 154, 158, 167, 169, 184, 185, 185, 186, 189, 190, 192, 194, 200, 204, 227, 234], "ζ = 1/2": [19, 19, 20, 20, 32, 32, 46, 46, 55, 55, 72, 72, 73, 73, 84, 84, 98, 98, 98, 98, 101, 101, 128, 128, 131, 131, 142, 142, 144, 144, 150, 150, 156, 156, 168, 168, 184, 184, 185, 185, 190, 190, 194, 194, 201, 201, 230, 230]}}, "density_of_states": {"bin_width_cm-1": 20, "percent_of_modes": [1, 3, 10, 11, 14, 8, 9, 13, 10, 16, 5, 0], "percent_imaginary": 0.1}, "mean_frequency_cm-1": null, "zero_point_energy_meV_per_atom": null, "vibrational_entropy_J_per_K_mol_atoms": null, "isochoric_heat_capacity_J_per_K_mol_atoms": null}, "ground_state": {"method": "r²SCAN+rVV10", "program": "our DFT code", "energy_above_hull_meV_per_atom": 50, "magnetic_order": "none"}, "notes_on_the_results": {"notes": ["There are imaginary modes at 2 of the 6 wavevectors that were calculated. The lowest calculated mode is 10i cm⁻¹ at the zone-boundary point q = (1, 0, 0) ≡ (0, 1, 0). It has 64% of its kinetic energy on Pd, 22% on Se and 10% on Ba, and moves the atoms mostly along a. Pd moves furthest. So the crystal would probably distort at 0 K, unless zero-point motion prevents it. Heat can make such a structure stable, which harmonic phonons can't show.", "The sums over the modes don't count as values, since they need every mode to be real. With every imaginary mode, which is 0.1% of all, taken as a real one of the same size, the sums over the zone give a mean frequency of 125 cm⁻¹, a zero-point energy of 23.3 meV per atom, and at 298 K an entropy of 40.9 and a heat capacity of 24.1 J/(K·mol of atoms).", "The remaining notes are on the crystal's structure and ground state.", "At its size, the gap in r²SCAN+rVV10 is typically 20 to 40% too narrow, by our tests, and can be under half the real one."]}, "run_times": {"this_property": ["Our DFT code, r²SCAN+rVV10 single point, 71 runs: from 18 s (16 atoms, 192 k-points) to 5.8 min (32 atoms, 96 k-points) on 16 vCPUs, summing to 2.8 h.", "Our DFT code, r²SCAN DFPT permittivity and Born charges with their ground state (16 atoms, 96 k-points, further k-points of its own for the field's response): 4.1 min on 16 vCPUs (Intel Xeon).", "phonopy, phonon spectrum and thermal properties from given force constants (16 atoms): 4 s on 4 vCPUs (AMD EPYC).", "phonopy, phonon density of states from given force constants (16 atoms): 3 s on 4 vCPUs (AMD EPYC).", "phonopy, phonon dispersion from given force constants (16 atoms): 3 s on 4 vCPUs (AMD EPYC).", "Together these used 45 vCPU-hours."]}}